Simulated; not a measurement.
{"formula": "V6O7F5", "space_group": "P1", "property": "piezoelectric response", "method": {"name": "r²SCAN+U (U = 1 eV on V), from the Berry phases and stresses of strained cells, the Born charges and the vibrations at Γ, at 0 K, with those charges from Berry phases, and with the electronic permittivity in HSE06, in its magnetic order", "program": "dft", "known_error": "In our tests of r²SCAN on three crystals like wurtzite, d₃₃ was 2 to 20% from the measured one, and a soft crystal's coefficients, or those whose electrons' and atoms' parts largely cancel, can be much further off; none of those tests was on a magnet."}, "notes": ["Perturbation theory here doesn't take r²SCAN with spin, so the electronic permittivity, on which k² and g rest in part, is HSE06's. In our tests HSE06's electronic permittivity was 5% below the measured one in MnO, and 7 to 25% below PBEsol+U's in four oxides.", "The coefficients are the independent ones of one domain, in Voigt's notation, with x along a and y in the plane of a and b. e is for a held strain, and d for a free crystal. Both change sign in the inverted crystal.", "The remaining notes are on the crystal's structure and ground state.", "In our tests on oxides, the gap in r²SCAN with a U missed measured ones by 0.5 eV on average, and was about as often too wide as too narrow.", "r²SCAN+U can choose the wrong magnetic order, or give one to a crystal that really has none."], "values": {"largest_longitudinal_e_C_per_m2": 0.65, "largest_longitudinal_d_pC_per_N": 3.1, "largest_shear_d_pC_per_N": 4.3, "size_of_hydrostatic_d_pC_per_N": 1.2, "largest_longitudinal_g_mV_m_per_N": 17.0, "largest_thickness_coupling_k2_percent": 0.7, "largest_shear_thickness_coupling_k2_percent": 0.7, "largest_clamped_film_e31f_C_per_m2": 0.46, "largest_harvesting_figure_GPa": 1.2, "e_C_per_m2": {"e11": 0.11, "e12": -0.17, "e13": 0.05, "e14": 0.04, "e15": -0.27, "e16": -0.25, "e21": -0.06, "e22": -0.06, "e23": 0.02, "e24": -0.06, "e25": 0.12, "e26": 0.06, "e31": -0.34, "e32": 0.07, "e33": -0.35, "e34": -0.06, "e35": 0.17, "e36": -0.11}, "d_pC_per_N": {"d11": 1.4, "d12": -1.5, "d13": 0.0, "d14": -0.2, "d15": -2.1, "d16": -1.5, "d21": -0.1, "d22": -0.3, "d23": 0.2, "d24": -0.8, "d25": 1.1, "d26": 0.2, "d31": -2.1, "d32": 1.9, "d33": -0.9, "d34": -0.2, "d35": 1.8, "d36": -1.3}}, "structure": {"cell": {"a": 4.582, "b": 5.531, "c": 7.644, "alpha": 87.08, "beta": 89.19, "gamma": 89.37}, "sites": [["V", "1a", 0, 0, 0], ["V", "1a", -0.001, 0.6703, 0.3307], ["V", "1a", 0.4433, 0.1926, 0.3404], ["V", "1a", 0.4779, 0.5122, 0.9918], ["V", "1a", 0.4871, 0.8647, 0.6866], ["V", "1a", 0.9447, 0.3292, 0.6533], ["O", "1a", 0.1658, 0.973, 0.2375], ["O", "1a", 0.261, 0.1522, 0.5789], ["O", "1a", 0.2864, 0.8094, 0.9004], ["O", "1a", 0.2848, 0.4752, 0.2252], ["O", "1a", 0.6903, 0.5422, 0.7732], ["O", "1a", 0.7754, 0.3831, 0.4357], ["O", "1a", 0.7813, 0.0541, 0.7739], ["F", "1a", 0.1761, 0.311, 0.9002], ["F", "1a", 0.1859, 0.6456, 0.5685], ["F", "1a", 0.6755, 0.204, 0.1012], ["F", "1a", 0.6684, 0.8812, 0.4384], ["F", "1a", 0.7791, 0.7062, 0.1015]], "relaxed_in": "r²SCAN+U (U = 1 eV on V)", "starting_structure": "a calculated one from the Materials Project"}, "ground_state": {"method": "r²SCAN+U", "program": "dft", "energy_above_hull_meV_per_atom": 29, "magnetic_order": "ferromagnetic"}, "notes_on_the_results": {"notes": ["Elastic constants, with the atoms free and no field: C₁₁ = 227, C₁₂ = 149, C₁₃ = 136, C₂₂ = 263, C₂₃ = 122, C₃₃ = 312, C₄₄ = 76.3, C₅₅ = 107 and C₆₆ = 130 GPa, among others.", "The longitudinal e is largest in size along (x, y, z) = (−0.70, 0.20, 0.69), at −0.65 C/m². Of that, −0.19 comes from the electrons with the atoms held, and −0.46 from the atoms' shifts.", "A plate's most nearly longitudinal thickness vibration has a coupling k² of up to 0.7%, with the plate's normal along (x, y, z) = (−0.73, 0.13, 0.67). Along it, the static permittivity with the cell held is 20.5, and the stiffness against stretching is 337 GPa. A shear thickness vibration's k² is up to 0.7%, with the normal along (x, y, z) = (0.97, 0.21, −0.10). Its motion is along (x, y, z) = (−0.22, 0.70, 0.68), with an e of 0.37 C/m² in size and a stiffness at zero field of 142 GPa. The static permittivity along that normal is 16.7.", "In a film that its substrate holds in the plane, the transverse coefficient e₃₁,f, which is the charge on its faces for a stretch in the plane, is up to 0.46 C/m² in size, with the film's normal along (x, y, z) = (−0.71, 0.17, 0.68). With that normal, e₃₁,f is +0.46 C/m² for a stretch along (x, y, z) = (0.02, 0.97, −0.23), against +0.20 for one across that. Of the +0.46, +0.17 comes from the electrons with the atoms held, and +0.29 from the atoms' shifts. The harvesting figure e₃₁,f²/ε is up to 1.2 GPa, with the normal along (x, y, z) = (−0.72, 0.18, 0.67), where the film's relative permittivity is 20.7.", "In size, the largest longitudinal d is 3.1 pC/N, along (x, y, z) = (−0.81, 0.06, 0.59). The largest voltage coefficient g of a plate with electrodes on its faces, which is d over the free crystal's permittivity, both along its normal, is 17.0 mV m/N, along (x, y, z) = (−0.84, 0.06, 0.54). The largest shear coefficient of any cut is 4.3 pC/N in size, with the field along (x, y, z) = (−0.54, 0.57, 0.62), and the shear in a plane that contains the field. The hydrostatic coefficient, which is the polarisation that an equal pressure on all sides gives, is 1.2 pC/N in size.", "For comparison, the crystal was relaxed again and calculated wholly in PBEsol, with a U of 2.4 eV on V. Its volume there is 0.5% smaller. Its gap on the k-mesh is then 0.48 eV. That gives a largest longitudinal e of 0.62 C/m² and d of 3.1 pC/N. That relaxation, and any run in PBEsol with phonons or Berry phases, count in this record's times, but not in its values."]}, "run_times": {"this_property": ["r²SCAN+U finite-difference Γ-point phonons with their ground state (18 atoms, 192 k-points, spin-polarised): 92 min on 16 vCPUs (Intel Xeon).", "r²SCAN+U single point with Berry-phase polarisation, 122 runs (18 atoms, spin-polarised): from 58 s (280 k-points) to 5.2 min (480 k-points) on 16 vCPUs (Intel Xeon), summing to 3.7 h.", "HSE06 single point (18 atoms, 48 k-points, spin-polarised): 45 min on 16 vCPUs (Intel Xeon).", "HSE06 DFPT permittivity and Born charges with their ground state (18 atoms, 48 k-points, further k-points of its own for the field's response, spin-polarised): 15 min on 32 vCPUs (Intel Xeon).", "PBEsol+U single point, 4 runs (18 atoms, spin-polarised): from 11 s (24 k-points, light settings) to 37 s (48 k-points) on 4 vCPUs (Intel Xeon), summing to 94 s.", "PBEsol+U single point (18 atoms, 192 k-points, spin-polarised): 54 s on 16 vCPUs (Intel Xeon).", "PBEsol+U search for the lowest filling of the orbitals, 2 runs (18 atoms, 18 k-points, spin-polarised, light settings): 21 s to 1.8 min each on 4 vCPUs (Intel Xeon).", "PBEsol+U relaxation (18 atoms, 96 k-points, spin-polarised, 7 steps): 58 s on 16 vCPUs (Intel Xeon).", "PBEsol+U single point with band energies, 3 runs (18 atoms, 192 k-points, spin-polarised): from 28 s (bands at 60 k-points) to 81 s (bands at 329 k-points) on 16 vCPUs (Intel Xeon), summing to 2.5 min.", "PBEsol+U DFPT Γ-point phonons, permittivity and Born charges with their ground state (18 atoms, 192 k-points, further k-points of its own for the field's response, spin-polarised): 38 min on 16 vCPUs (Intel Xeon).", "PBEsol+U single point with Berry-phase polarisation, 13 runs (18 atoms, 480 k-points, spin-polarised): 73 s to 2.8 min each on 16 vCPUs (Intel Xeon), summing to 27 min.", "Together these used 123 vCPU-hours."]}}